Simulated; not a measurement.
{"formula": "TlPbCuAs2S5", "space_group": "P-1", "property": "orbital make-up of the electronic states", "method": {"name": "r²SCAN, with Löwdin's projections of the states", "program": "our DFT code", "known_error": "In our tests on 61 crystals, our DFT code and VASP agreed within 0.05 eV on a centre and 1 point on a share nine times in ten, but another choice of orbitals often changes a share by 10 to 60% of itself, and typically moves a centre by 0.1 eV, or by 0.3 for an early metal's d and 0.7 for a metal's p."}, "notes": ["Our DFT code projects the states on free atoms' orbitals, made orthogonal by Löwdin's method, and our own script averages over energy, so counts and shares are approximate.", "A shell's centre is the mean energy of the middle 80% of its filled states, over all its element's atoms, and its marks are the means around their 10% and 90% points. Its count includes its share of the bonds, so a formally empty shell has one too.", "The shares of the highest filled and the lowest empty state are means over any states that are degenerate with them. Those within 0.3 eV can differ, since a flatter band nearby can outweigh that state.", "The rest of the states lies in shells that aren't named, such as most elements' outer s, or in no orbital, as between the atoms. Most metals' empty p shells aren't projected on, so their neighbours' counts and shares take in part of that weight.", "These states are calculated without spin–orbit coupling, which would split Pb 6p and Tl 6p.", "The remaining notes are on the crystal's structure and ground state.", "r²SCAN puts Cu's and Ag's filled d levels too high, so such a compound's gap is typically 0.6 to 1.1 eV too narrow, and can close.", "With spin–orbit coupling a gap in r²SCAN is usually too narrow, so it needn't be nearer the real one than the gap without."], "values": {"filled_shells": {"Tl 6s": {"electrons_per_atom": 1.9, "centre_eV": -4.61, "lower_mark_eV": -6.0, "upper_mark_eV": -1.6}, "Tl 6p": {"electrons_per_atom": 0.9, "centre_eV": null, "lower_mark_eV": null, "upper_mark_eV": -0.9}, "Pb 6s": {"electrons_per_atom": 1.9, "centre_eV": -7.19, "lower_mark_eV": -9.5, "upper_mark_eV": -2.0}, "Pb 6p": {"electrons_per_atom": 1.5, "centre_eV": null, "lower_mark_eV": null, "upper_mark_eV": -1.2}, "Cu 3d": {"electrons_per_atom": 9.7, "centre_eV": -1.38, "lower_mark_eV": -3.1, "upper_mark_eV": -0.3}, "As 4s": {"electrons_per_atom": 1.7, "centre_eV": -10.7, "lower_mark_eV": -15.3, "upper_mark_eV": -2.8}, "As 4p": {"electrons_per_atom": 2.8, "centre_eV": null, "lower_mark_eV": null, "upper_mark_eV": -1.4}, "S 3p": {"electrons_per_atom": 4.6, "centre_eV": -2.88, "lower_mark_eV": -6.2, "upper_mark_eV": -0.6}}, "shares_within_0.3_eV_of_the_valence_band_top_percent": {"S 3p": 49, "Cu 3d": 41, "As 4p": 3, "Pb 6s": 2, "Tl 6p": 1, "Pb 6p": 1, "As 4s": 1, "Tl 6s": 1, "the rest": 3}, "shares_within_0.3_eV_of_the_conduction_band_bottom_percent": {"As 4p": 32, "S 3p": 26, "Pb 6p": 13, "Tl 6p": 10, "As 4s": 4, "Cu 3d": 2, "Tl 6s": 1, "the rest": 11}, "shares_of_the_highest_filled_state_percent": {"S 3p": 52, "Cu 3d": 39, "Pb 6s": 4, "As 4p": 1, "Tl 6p": 1, "the rest": 3}, "shares_of_the_lowest_empty_state_percent": {"As 4p": 32, "S 3p": 22, "Pb 6p": 15, "Tl 6p": 13, "As 4s": 4, "Cu 3d": 1, "Tl 6s": 1, "Pb 6s": 1, "the rest": 12}}, "structure": {"cell": {"a": 7.885, "b": 8.117, "c": 9.158, "alpha": 66.72, "beta": 74.06, "gamma": 64.85}, "sites": [["Tl", "2i", 0.208, 0.3418, 0.3783], ["Pb", "2i", 0.2486, 0.0448, 0.9124], ["Cu", "2i", 0.3809, 0.7833, 0.3793], ["As", "2i", 0.055, 0.8676, 0.6875], ["As", "2i", 0.4108, 0.4529, 0.8598], ["S", "2i", 0.1398, 0.6862, 0.9402], ["S", "2i", 0.1347, 0.8564, 0.2577], ["S", "2i", 0.321, 0.3994, 0.677], ["S", "2i", 0.3271, 0.9177, 0.5708], ["S", "2i", 0.375, 0.2053, 0.0801]], "relaxed_in": "r²SCAN", "starting_structure": "a calculated one from the Materials Project"}, "ground_state": {"method": "r²SCAN", "program": "our DFT code", "energy_above_hull_meV_per_atom": 14, "magnetic_order": "none"}, "notes_on_the_results": {"notes": ["Part of Tl 6p lies far down, among the s bands, which pull its lower mark down to −13.5 eV, and can pull its centre too, which comes out at −4.40 eV, so neither is given as a value.", "Part of Pb 6p lies far down, among the s bands, which pull its lower mark down to −12.9 eV, and can pull its centre too, which comes out at −4.03 eV, so neither is given as a value.", "Part of As 4p lies far down, among the s bands, which pull its lower mark down to −12.6 eV, and can pull its centre too, which comes out at −4.84 eV, so neither is given as a value.", "Energies are from the valence-band top, and states are counted down to −12 eV, or −17 for Tl 6s, Tl 6p, Pb 6s, Pb 6p, As 4s, As 4p and S 3p. A shell may have gaps between its marks, so its centre is a mean and needn't be a level. Weight in a distant band can pull a mark far out, and the centre too."]}, "run_times": {"this_property": ["Our DFT code, r²SCAN single point with density of states (20 atoms, 48 k-points, 448-point k-mesh for the density of states): 2.4 min on 16 vCPUs (Intel Xeon)."]}}